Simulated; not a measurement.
{"subject": "Diffusion of one Ti adatom on Re(0001)", "series": ["Adatoms on Re(0001), in which the adatom changes", "Ti adatoms on metals' close-packed faces, in which the substrate's metal changes"], "substrate": "The cell has Re₆₄ and one adatom, in 11.01 × 11.01 Å at 60°, and is 22.2 Å high. It was cut from the hcp crystal (a = 2.752 Å in r²SCAN+rVV10, and r²SCAN+rVV10's c/a of 1.618), with close-packed rows along x, and its lowest 32 atoms are held. The clean slab was relaxed in each semilocal method, also from one random shake, which found nothing lower by over 0.02 eV. No other reconstruction was tried, whatever the real face does.", "method": {"r²SCAN+rVV10": "Plane-wave PAW in the DFT code, with a cutoff of 450 eV (the middle of a smooth one), 3 × 3 k-points centred on Γ, Gaussian smearing of 0.15 eV extrapolated to zero, and a dipole correction. Spin is collinear, with a free moment. Each site and saddle is converged to 0.03 eV/Å on DFT's own forces, and each saddle's DFT curvature along its path is negative or nearly zero, unless a doubt says otherwise. Forces had an SCF tolerance of 1e-6 eV an atom, which is looser than the default. Each energy had the default, and the program's search for lower electronic states.", "PBEsol": "Converged in the same way at its own lattice constant (-0.0%), with a cutoff of 420 eV. Its points began at r²SCAN+rVV10's, and it had no search of its own for other sites or paths.", "RPBE": "Converged in the same way at its own lattice constant (+1.2%), with a cutoff of 420 eV. Its points began at r²SCAN+rVV10's, and it had no search of its own for other sites or paths.", "search": "The learned potential PET-MAD-S v1.6.0 and then PET-OMAD-S v1.0.0, corrected to this case's 13 r²SCAN+rVV10 points, proposed the structures. From 6 unlike places it found 2 sites and traced 2 paths between sites, and 4 exchanges with one surface atom, of which DFT followed the lowest if it came within about 0.6 eV of the hops. Every energy here is DFT's, but which sites a saddle joins, and the stability of each point in other directions, rest on that corrected potential. An exchange that DFT didn't follow can still end far below the adatom's lowest site.", "left_out": "The energies have no zero-point or thermal part, and no spin–orbit coupling. The cell is neutral, and the surface has no defects but those named."}, "known_errors": ["Against 87 measured barriers on flat faces, mostly of metals, r²SCAN+rVV10's median error is 26% (0.08 eV), more often too high than too low, which misses our mark of 20%. Between cases that share an adatom or a substrate and differ by over 0.1 eV, it has the right order in 169 of 186 pairs, with a mean error of 47% of the mean difference. The measurements have errors too, and those of different laboratories sometimes differ severalfold. On the 67 that all three have, the median errors are 25% in r²SCAN+rVV10, 26% in PBEsol and 19% in RPBE.", "Against 26 measured adsorption energies of metal atoms, nearly all on metals, r²SCAN+rVV10's median error is 26% (0.53 eV; always guessing the measured median gives 15%), and it binds too strongly in 21. That misses our mark of 10%.", "A harder search from other starts, begun on another potential, was made for 24 random cases of this sort. It changed none of 31 barriers by over 0.03 eV, and 2 more had a value in only one of the searches. Rearranged structures are only met by chance, and it met one over 0.1 eV below the usual search's lowest in 1 of those cases. In one its lowest site was 1.6 eV (20%) higher.", "In 15 random cases on flat metals, two more layers with a finer k-mesh and more vacuum changed barriers by a mean of 0.01 eV (2% of their mean size) and at most 0.03 eV, and adsorption energies by a mean of 0.04 eV (1% or less of their mean size) and at most 0.14 eV. In 1 case the larger cell gave no barrier. In one more the two cells' lowest sites were unlike structures, 2.8 eV apart.", "In 11 random cases on flat metals, a wider cell changed barriers by a mean of 0.01 eV (3% of their mean size) and at most 0.07 eV, and adsorption energies by a mean of 0.04 eV (1% of their mean size) and at most 0.11 eV. In one more the two cells' lowest sites were unlike structures, 1.1 eV apart."], "meanings": "An adsorption energy is from the clean slab and the free atom, and is negative where the atom binds. A barrier for hopping is the highest saddle on the lowest route that was found from the adatom's lowest site to a copy of it, less that site's energy. A structure counts as rearranged, and not as a site, if an atom of the slab has left its place, or if the adatom lies over 2 Å below where it would touch the slab from above (by covalent radii).", "energies_eV": {"barrier for hopping, in the easiest direction": {"r²SCAN+rVV10": 0.176, "PBEsol": 0.203, "RPBE": 0.194}, "adsorption energy": {"r²SCAN+rVV10": -5.224, "PBEsol": -6.07, "RPBE": -4.985}}, "agreement_between_methods": ["The barrier for hopping spans 0.027 eV among these 3 methods, or 14% of their mean size.", "The adsorption energy spans 1.085 eV among these 3 methods, or 20% of their mean size.", "They agree on the sign of each energy that more than one of them gives."], "rates_per_second": {"about": "At 25, 100, 250 and 400 °C, for crossing one copy of that saddle from the site that its barrier counts from, by transition-state theory with no tunnelling or recrossing. Every method takes r²SCAN+rVV10's prefactors, which treat the adatom alone, on a held slab, as a quantum harmonic oscillator. The prefactors haven't been checked against measurements, and an error of 0.1 eV in a barrier changes a rate 49-fold at 25 °C and 5.6-fold at 400 °C.", "hopping, in the easiest direction": {"prefactor": "2.2e12, 2.2e12, 2.2e12, 2.2e12 (from vibrations of 3.2, 3.2 and 7.0 THz at the site, and 4.5 and 7.3 THz across the saddle)", "r²SCAN+rVV10": "2.4e9, 9.4e9, 4.5e10, 1.1e11", "PBEsol": "8.2e8, 4.0e9, 2.5e10, 6.7e10", "RPBE": "1.2e9, 5.3e9, 3.0e10, 7.9e10", "fastest_over_slowest": "2.9, 2.3, 1.8, 1.6"}}, "routes_in_r²SCAN+rVV10": {"barrier for hopping, in the easiest direction": "Routes of this height span the whole plane. On the corrected potential one of them has 2 moves, of 1.6 and 1.6 Å, and advances by (-1.4, 2.4) Å."}, "sites_and_saddles_in_r²SCAN+rVV10": {"lowest site": {"place": "an fcc hollow (above no atom of the second layer)", "nearest_neighbours_A": "3 Re at 2.50", "height_over_the_clean_slab's_outermost_atom_A": 1.93, "most_displaced_atom_of_the_slab": "Re, by 0.07 Å", "adatom's_Bader_charge_e": 0.98, "adatom's_Hirshfeld_moment_muB": 0.89, "cell's_moment_muB": 0.83, "change_in_the_work_function_eV": -0.89, "atoms_around_the_adatom_A": "Ti 0.00 0.00 0.00; Re 1.43 0.82 -1.88; Re 0.00 -1.65 -1.88; Re -1.43 0.82 -1.88; Re 2.75 -1.59 -1.91; Re 0.00 3.17 -1.91; Re -2.75 -1.59 -1.91"}, "saddle of the hop": {"energy_over_the_lowest_site_eV": 0.176, "place": "a bridge", "nearest_neighbours_A": "2 Re at 2.42", "height_over_the_clean_slab's_outermost_atom_A": 1.96, "most_displaced_atom_of_the_slab": "Re, by 0.09 Å", "adatom's_Bader_charge_e": 0.97, "adatom's_Hirshfeld_moment_muB": 1.04, "cell's_moment_muB": 1.09, "change_in_the_work_function_eV": -0.89, "adatom's_rough_share_of_the_motion_along_the_path": 0.96, "atoms_around_the_adatom_A": "Ti 0.00 0.00 0.00; Re 1.46 -0.15 -1.93; Re -1.46 -0.15 -1.93; Re 0.00 2.21 -1.90; Re 0.00 -2.51 -1.90; Re 2.74 2.22 -1.95; Re -2.74 2.22 -1.95; Re 0.00 0.63 -4.01"}, "other site 1": {"energy_over_the_lowest_site_eV": 0.133, "place": "an hcp hollow (above an atom of the second layer)", "nearest_neighbours_A": "3 Re at 2.52", "height_over_the_clean_slab's_outermost_atom_A": 1.96, "most_displaced_atom_of_the_slab": "Re, by 0.06 Å", "adatom's_Bader_charge_e": 0.98, "adatom's_Hirshfeld_moment_muB": 1.04, "cell's_moment_muB": 1.23, "change_in_the_work_function_eV": -0.88, "atoms_around_the_adatom_A": "Ti 0.00 0.00 0.00; Re 1.42 -0.82 -1.92; Re -1.42 -0.82 -1.92; Re 0.00 1.64 -1.92; Re -2.73 1.58 -1.94; Re 0.00 -3.15 -1.94; Re 2.73 1.58 -1.94; Re 0.00 0.00 -4.01"}}, "clean_surface": {"work_function_eV": {"r²SCAN+rVV10": 5.11, "PBEsol": 5.07, "RPBE": 4.8}, "top_layer's_d_band_centre_from_the_Fermi_level_eV": {"r²SCAN+rVV10": {"Re": -0.39}}}, "free_atom": {"moment_muB": {"r²SCAN+rVV10": 4.0, "PBEsol": 4.0, "RPBE": 3.7}, "note": "Each is that method's lowest state, while the real atom has 2 unpaired electrons (by ASE's table)."}, "run_times": ["r²SCAN+rVV10 relaxation of a bulk metal in the DFT code (2 atoms): 15 s on 8 vCPUs (AMD EPYC).", "r²SCAN+rVV10 relaxation of a clean slab (64 atoms): 492 s on 16 vCPUs (AMD EPYC).", "search for sites and paths on the learned potential PET-MAD-S v1.6.0 (65 atoms): 160 s on 8 vCPUs (Intel Xeon).", "r²SCAN+rVV10 single points that steer the search in the DFT code, 3 runs (65 atoms): 12 to 18 s each on one H100.", "search for sites and paths on the learned potential PET-OMAD-S v1.0.0, corrected to the DFT points so far, 2 runs (65 atoms): 98 to 149 s each on 8 vCPUs (Intel Xeon).", "r²SCAN+rVV10 points that settle a minimum, and its search for lower states, in the DFT code, 2 runs (65 atoms): 38 to 46 s each on one H100.", "r²SCAN+rVV10 points that settle a saddle, and its search for lower states, in the DFT code (65 atoms): 44 s on one H100.", "r²SCAN+rVV10 single point of a clean slab, with the search for lower states, in the DFT code (64 atoms): 367 s on 16 vCPUs (AMD EPYC).", "r²SCAN+rVV10 states of a free atom in the DFT code (1 atoms): 146 s on 8 vCPUs (AMD EPYC).", "r²SCAN+rVV10 single points for the adatom's vibrations in the DFT code, 2 runs (65 atoms): 40 to 45 s each on one H100.", "PBEsol relaxation of a bulk metal in the DFT code (2 atoms): 9 s on 8 vCPUs (AMD EPYC).", "PBEsol relaxation of a clean slab, 2 runs (64 atoms): 19 to 189 s each on 16 vCPUs (AMD EPYC).", "PBEsol single point of a clean slab, with the search for lower states, in the DFT code (64 atoms): 184 s on 16 vCPUs (AMD EPYC).", "PBEsol states of a free atom in the DFT code (1 atoms): 24 s on 8 vCPUs (AMD EPYC).", "PBEsol points that settle a minimum, and its search for lower states, in the DFT code, 2 runs (65 atoms): 28 to 32 s each on one H100.", "PBEsol points that settle a saddle, and its search for lower states, in the DFT code (65 atoms): 46 s on one H100.", "RPBE relaxation of a bulk metal in the DFT code (2 atoms): 8 s on 8 vCPUs (AMD EPYC).", "RPBE relaxation of a clean slab, 2 runs (64 atoms): 14 to 177 s each on 16 vCPUs (AMD EPYC).", "RPBE single point of a clean slab, with the search for lower states, in the DFT code (64 atoms): 188 s on 16 vCPUs (AMD EPYC).", "RPBE states of a free atom in the DFT code (1 atoms): 65 s on 8 vCPUs (AMD EPYC).", "RPBE points that settle a minimum, and its search for lower states, in the DFT code, 2 runs (65 atoms): 36 to 40 s each on one H100.", "RPBE points that settle a saddle, and its search for lower states, in the DFT code (65 atoms): 37 s on one H100."]}